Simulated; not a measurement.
{"formula": "Sr2GaAsTe5", "space_group": "Cmc2_1", "property": "electric field gradients and quadrupole couplings", "method": {"name": "r²SCAN+rVV10", "program": "dft", "known_error": "In our tests on 74 crystals, 83 quadrupole couplings of various elements lay typically 10% from the measured ones, and within 25% four times in five, though small ones can be far off."}, "notes": ["The gradients are for atoms at rest. Vzz is the tensor's principal value of largest size. A coupling is the size of eQVzz/h, for the isotope's tabulated quadrupole moment Q (Stone, IAEA, INDC(NDS)-0833, 2021). A site's number counts its element's sites in the structure's order.", "Spin–orbit coupling is left out, which can move the gradients at and beside Te. In our tests it moved some heavy elements' by next to nothing, and Bi's in Bi₂Se₃ by over half.", "The remaining notes are on the crystal's structure and ground state.", "Without spin–orbit coupling, a narrow gap in r²SCAN+rVV10 of a compound of Sb, Te, Hg or Tl can be too wide as well as too narrow."], "caution": "Some of these results are doubtful; see the notes after them.", "values": {"sites": {"Sr1": {"Vzz_1e21_V_per_m2": -3.77, "asymmetry": 0.57, "isotope": "87Sr", "quadrupole_coupling_size_MHz": 27.8, "highest_NQR_line_MHz": 4.51}, "Sr2": {"Vzz_1e21_V_per_m2": -1.76, "asymmetry": 0.8, "isotope": "87Sr", "quadrupole_coupling_size_MHz": 13.0, "highest_NQR_line_MHz": 2.05}, "Ga": {"Vzz_1e21_V_per_m2": -2.28, "asymmetry": 0.87, "isotope": "69Ga", "quadrupole_coupling_size_MHz": 9.42, "highest_NQR_line_MHz": 5.26}, "As": {"Vzz_1e21_V_per_m2": -6.11, "asymmetry": 0.33, "Vzz_axis": "at 14° to its shortest bond (to Te)", "isotope": "75As", "quadrupole_coupling_size_MHz": 46.0, "highest_NQR_line_MHz": 23.4}, "Te1": {"Vzz_1e21_V_per_m2": -31.4, "asymmetry": 0.89}, "Te2": {"Vzz_1e21_V_per_m2": -40.2, "asymmetry": 0.34}, "Te3": {"Vzz_1e21_V_per_m2": 9.68, "asymmetry": 0.55}, "Te4": {"Vzz_1e21_V_per_m2": 55.7, "asymmetry": 0.23}, "Te5": {"Vzz_1e21_V_per_m2": 33.5, "asymmetry": 0.19}}}, "structure": {"cell": {"a": 4.316, "b": 19.699, "c": 13.385}, "sites": [["Sr", "4a", 0, 0.1104, 0], ["Sr", "4a", 0, 0.1282, 0.377], ["Ga", "4a", 0, 0.4322, 0.2393], ["As", "4a", 0, 0.2173, 0.6601], ["Te", "4a", 0, 0.0496, 0.6264], ["Te", "4a", 0, 0.2782, 0.0186], ["Te", "4a", 0, 0.3075, 0.3136], ["Te", "4a", 0, 0.3521, 0.6857], ["Te", "4a", 0, 0.4984, 0.9033]], "relaxed_in": "r²SCAN+rVV10", "starting_structure": "a calculated one from the Alexandria database"}, "ground_state": {"method": "r²SCAN+rVV10", "program": "dft", "energy_above_hull_meV_per_atom": 33, "magnetic_order": "none"}, "notes_on_the_results": {"notes": ["By Löwdin's projections, As's p orbital along the axis of Vzz holds 0.99 electrons, and the two across it 0.96 each on average. These counts move charge from anions to cations, so they compare only between sites with like neighbours, and to about 0.03 electron. In our tests an imbalance of under 0.2 electron followed the gradient poorly.", "Where the asymmetry is near 1, Vzz's sign and axis say little."]}, "run_times": {"this_property": ["r²SCAN+rVV10 single point with electric field gradients (18 atoms, 80 k-points): 27 s on 16 vCPUs (AMD EPYC).", "r²SCAN+rVV10 single point (18 atoms, 80 k-points): 31 s on 16 vCPUs (AMD EPYC).", "Together these used 15 vCPU-minutes."]}}